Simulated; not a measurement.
{"formula": "ZrPd6Pt5", "space_group": "Immm", "property": "plasma frequency and Fermi velocity", "method": {"name": "r²SCAN", "program": "The DFT code and BoltzTraP2 26.3.1", "known_error": "In our tests on 28 metals, its plasma frequencies missed the measured ones by 13% in the median and were mostly too high, most of all in the magnets Fe and FeSn, at 1.7 and 2.6 times the measured."}, "notes": ["BoltzTraP2 interpolated the bands from 9837 irreducible k-points. The sums over the Fermi surface are at 300 K, without spin–orbit coupling. The plasma frequency is Drude's, unscreened. All electrons are taken to have one mean free path λ, which isn't calculated. Correlations that make electrons heavier are left out."], "values": {"plasma_frequency_eV": 3.49, "rms_fermi_velocity_1e5_m_per_s": 2.55, "resistivity_times_mean_free_path_1e-16_ohm_m2": 12.5, "lowest_plasma_frequency_eV": 3.06, "highest_plasma_frequency_eV": 4.02, "resistivity_times_mean_free_path_along_best_axis_1e-16_ohm_m2": 9.78, "resistivity_times_mean_free_path_along_worst_axis_1e-16_ohm_m2": 16.0}, "structure": {"cell": {"a": 3.938, "b": 7.948, "c": 11.843}, "sites": [["Zr", "2a", 0, 0, 0], ["Pd", "4h", 0, 0.2535, 0.5], ["Pd", "8l", 0, 0.2483, 0.1677], ["Pt", "2d", 0.5, 0, 0.5], ["Pt", "4i", 0, 0, 0.3389], ["Pt", "4j", 0.5, 0, 0.1666]], "relaxed_in": "r²SCAN", "starting_structure": "a calculated one from the Alexandria database"}, "ground_state": {"method": "r²SCAN", "program": "dft", "energy_above_hull_meV_per_atom": 43, "magnetic_order": "none"}, "notes_on_the_results": {"notes": ["The plasma frequency is 4.02 eV along a, 3.33 along b and 3.06 along c, with a root mean square of 3.49. On their own k-mesh, these sums have 1.11 states per eV and atom at the Fermi level.", "The resistivity times λ is 9.78 × 10⁻¹⁶ Ω m² along a, 13.3 along b and 16.0 along c, with a harmonic mean of 12.5."]}, "run_times": {"this_property": ["r²SCAN single point with band energies, 28 runs (12 atoms, 288 k-points): from 10 s (bands at 76 k-points) to 1.7 min (bands at 757 k-points) on 16 vCPUs, summing to 16 min.", "BoltzTraP2, band interpolation and Boltzmann transport, 4 runs (12 atoms, 9 bands): from 3 s (76 irreducible k-points) to 10 s (1,258 irreducible k-points) on 4 vCPUs (Intel Xeon), summing to 24 s.", "BoltzTraP2, band interpolation and Boltzmann transport, 2 runs (12 atoms, 9 bands): 62 s (3,449 irreducible k-points) and 8.4 min (9,837 irreducible k-points) on 32 vCPUs (AMD EPYC).", "Together these used 9.4 vCPU-hours."]}}